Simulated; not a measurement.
{"formula": "FeWO4Cl", "space_group": "P4/nmm", "property": "magnetic ordering temperature, exchange couplings and magnons", "method": {"name": "r²SCAN linear response, with a classical Monte Carlo", "program": "The DFT code and UppASD 6.0.2", "known_error": "On insulators it came within a fifth of the measured ordering temperature for 10 of 16 in our first test, but within a quarter for only 3 of 11 in a second, where it gave 0.5 to 5 times the measured one."}, "notes": ["These values belong to the calculated collinear order, which may well not be the real one, and another order would have others.", "The spins are turned slightly, with all the electrons free to relax, and the energy is mapped on E = −Σ J e·e over pairs of unit vectors, so a positive J favours parallel spins.", "The response is on a k-mesh of 45 points, with 292 empty bands and a smearing of 0.05 eV.", "The response leaves out the U with which the crystal was relaxed.", "The model leaves out anisotropy, which can hold a collinear order against a small gain.", "The Curie–Weiss temperature is much rougher than an ordering temperature, and can have the wrong sign where couplings compete.", "A coupling's neighbours are the number of such pairs that an atom of its first site has, on average.", "With the same couplings, quantum spins S would have mean-field and Curie–Weiss temperatures (S + 1)/S times as large as these classical ones.", "For Cr, Mn, Fe and Ni, r²SCAN's couplings are about 1.1 to 1.7 times too strong (judging by Alaei et al., arXiv:2504.15764). Classical spins order too low, which partly hides that in the temperature.", "The values leave out spin–orbit coupling.", "The remaining notes are on the crystal's structure and ground state.", "In our tests on oxides, the gap in r²SCAN with a U missed measured ones by 0.5 eV on average, and was about as often too wide as too narrow.", "r²SCAN+U+rVV10 can choose the wrong magnetic order, or give one to a crystal that really has none."], "caution": "Some of these results are doubtful; see the notes after them.", "values": {"neel_temperature_K": null, "mean_field_temperature_K": null, "curie_weiss_temperature_K": -236, "model_keeps_the_order": false, "magnon_bandwidth_meV": null, "mean_spins_with_what_they_induce_μB": {"Fe": 4.92}, "chief_couplings": [{"pair": "Fe–Fe", "distance_Å": 5.05, "neighbours": 2, "spins": "opposed", "J_meV": -22.9}, {"pair": "Fe–Fe", "distance_Å": 5.32, "neighbours": 4, "spins": "half opposed", "J_meV": -0.25}, {"pair": "Fe–Fe", "distance_Å": 5.46, "neighbours": 4, "spins": "half opposed", "J_meV": -2.5}, {"pair": "Fe–Fe", "distance_Å": 6.73, "neighbours": 4, "spins": "opposed", "J_meV": -1.1}]}, "structure": {"origin_choice": 2, "cell": {"a": 6.731, "c": 5.054}, "sites": [["Fe", "2c", 0.25, 0.25, 0.2647], ["W", "2a", 0.75, 0.25, 0], ["O", "8i", 0.25, 0.5374, 0.2076], ["Cl", "2c", 0.25, 0.25, 0.7144]], "relaxed_in": "r²SCAN+U+rVV10 (U = 2.5 eV on Fe and 3 eV on W)", "starting_structure": "a calculated one from the Materials Project"}, "ground_state": {"method": "r²SCAN+U+rVV10", "program": "dft", "energy_above_hull_meV_per_atom": 53, "magnetic_order": "antiferromagnetic"}, "notes_on_the_results": {"notes": ["In this calculation it is an insulator. The moment on Cl (0.12 μB) counts as induced, and not as a spin.", "All of one atom's couplings add up to: Fe +51.0 meV. In such a sum each counts as positive where it favours this order. The model fades them out between 7 and 14 Å, and each sum is of the faded ones, though the chief couplings are given whole. In the model, parallel spins lie 56 meV per spin above this order, with the structure held.", "Cooled in UppASD, the model ends in another collinear order, 0.50 meV per spin below this order. That gain is 1.9% of the cooled state's energy. In that state the Fe–Fe pairs at 5.46 Å that are parallel in this order have a mean cosine of −1.00, and the Fe–Fe pairs at 6.73 Å that are opposed in this order have a mean cosine of +1.00.", "In a classical Monte Carlo (UppASD) the cooled state orders at 61 K, against 200 K in mean field. Since that state isn't the collinear order that was calculated, neither of its temperatures is given as a value. Couplings from small turns may not hold so far from the calculated order, so they suggest only that turning some spins would lower it. In two directions or three the order has next to no stiffness against a slow twist, since its couplings are weak there, or cancel. The Monte Carlo's figure then rests on what little holds the order together, and on the shape of the sample that was simulated, so it isn't given as a value. Whether and where the real crystal orders would also depend on quantum fluctuations and on the anisotropy, which is left out.", "The remaining notes are on the crystal's structure and ground state.", "The crystal's strongest bonds, judged by their lengths, formed layers before its relaxation, and now form a three-dimensional network."]}, "run_times": {"this_property": ["r²SCAN single point (28 atoms, 32 k-points, spin-polarised, light settings): 11 s on 16 vCPUs (AMD EPYC).", "r²SCAN single point with exchange couplings (28 atoms, 45 k-points, spin-polarised): 3.9 min on 16 vCPUs (AMD EPYC).", "UppASD, classical Heisenberg Monte Carlo temperature scan with the model's ground state (4 spins and 208 couplings per cell, supercells of some thousands of spins): 40 s on 16 vCPUs (AMD EPYC).", "Together these used 76 vCPU-minutes."]}}